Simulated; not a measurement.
{"formula": "Y2Ni2Si3", "space_group": "Cmcm", "property": "orbital make-up of the electronic states", "method": {"name": "r²SCAN, with Löwdin's projections of the states", "program": "our DFT code", "known_error": "In our tests on 61 crystals, our DFT code and VASP agreed within 0.05 eV on a centre and 1 point on a share nine times in ten, but another choice of orbitals often changes a share by 10 to 60% of itself, and typically moves a centre by 0.1 eV, or by 0.3 for an early metal's d and 0.7 for a metal's p."}, "notes": ["Our DFT code projects the states on free atoms' orbitals, made orthogonal by Löwdin's method, and our own script averages over energy, so counts and shares are approximate.", "A shell's centre is the mean energy of the middle 80% of its filled states, over all its element's atoms, and its marks are the means around their 10% and 90% points. Its count includes its share of the bonds, so a formally empty shell has one too.", "Energies are from the Fermi level, and states are counted down to −12 eV, or −17 for Y 4d and Si 3p. A shell may have gaps between its marks, so its centre is a mean and needn't be a level. Weight in a distant band can pull a mark far out, and the centre too.", "Densities of states are of both spins, and are converged to about 5%, except beside narrow peaks and in dips. Those at the Fermi level are averaged over about 0.1 eV, so beside a steep edge they take in its tail.", "The rest of the states lies in shells that aren't named, such as most elements' outer s, or in no orbital, as between the atoms. Most metals' empty p shells aren't projected on, so their neighbours' counts and shares take in part of that weight.", "The d shell of Y is wide enough to take in part of the neighbours' states, so its weight in the filled states and at the Fermi level can be too high."], "values": {"filled_shells": {"Y 4d": {"electrons_per_atom": 2.4, "centre_eV": -2.81, "lower_mark_eV": -7.8, "upper_mark_eV": -0.5}, "Ni 3d": {"electrons_per_atom": 8.9, "centre_eV": -2.07, "lower_mark_eV": -3.5, "upper_mark_eV": -1.0}, "Si 3p": {"electrons_per_atom": 3.0, "centre_eV": -3.37, "lower_mark_eV": -6.4, "upper_mark_eV": -1.0}}, "states_at_the_fermi_level_per_eV_per_atom": 0.45, "mean_states_per_eV_per_atom_in_ranges_from_the_fermi_level": {"−1.5 to 0 eV": 0.75, "−0.3 to 0 eV": 0.43, "0 to 0.3 eV": 0.53, "0 to 1.5 eV": 0.33}, "shares_at_the_fermi_level_percent": {"Ni 3d": 39, "Y 4d": 29, "Si 3p": 24, "the rest": 8}, "states_at_the_fermi_level_per_eV_per_atom_of_its_element": {"Y 4d": 0.46, "Ni 3d": 0.61, "Si 3p": 0.25}}, "structure": {"cell": {"a": 4.073, "b": 17.201, "c": 6.574}, "sites": [["Y", "4c", 0, 0.0529, 0.25], ["Y", "4c", 0, 0.8417, 0.25], ["Ni", "8f", 0, 0.3046, 0.5545], ["Si", "4c", 0, 0.2239, 0.25], ["Si", "8f", 0, 0.4359, 0.0668]], "relaxed_in": "r²SCAN", "starting_structure": "a calculated one from the Alexandria database"}, "ground_state": {"method": "r²SCAN", "program": "our DFT code", "energy_above_hull_meV_per_atom": 77, "magnetic_order": "none"}, "notes_on_the_results": {"notes": ["Within 1.5 eV of the Fermi level the density of states, per eV and atom and averaged over about 0.1 eV, is highest (1.46) at the lower end of that range. Within 1.5 eV of the Fermi level it is lowest (0.17) at +0.60 eV."]}, "run_times": {"this_property": ["Our DFT code, r²SCAN single point with density of states (14 atoms, 486 k-points, 2,890-point k-mesh for the density of states): 59 s on 16 vCPUs (AMD EPYC)."]}}